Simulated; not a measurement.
{"formula": "YAgS2", "space_group": "Pnma", "property": "electric field gradients and quadrupole couplings", "method": {"name": "r²SCAN", "program": "dft", "known_error": "In our tests on 74 crystals, 83 quadrupole couplings of various elements lay typically 10% from the measured ones, and within 25% four times in five, though small ones can be far off."}, "notes": ["The gradients are for atoms at rest. Vzz is the tensor's principal value of largest size. A coupling is the size of eQVzz/h, for the isotope's tabulated quadrupole moment Q (Stone, IAEA, INDC(NDS)-0833, 2021). A site's number counts its element's sites in the structure's order.", "The remaining notes are on the crystal's structure and ground state.", "r²SCAN puts Cu's and Ag's filled d levels too high, so such a compound's gap is typically 0.6 to 1.1 eV too narrow, and can close."], "caution": "Some of these results are doubtful; see the notes after them.", "values": {"sites": {"Ag": {"Vzz_1e21_V_per_m2": -8.52, "asymmetry": 0.93}, "Y": {"Vzz_1e21_V_per_m2": -3.89, "asymmetry": 0.32}, "S1": {"Vzz_1e21_V_per_m2": 4.23, "asymmetry": 0.77, "Vzz_axis": "at 48° to its shortest bond (to Ag)", "isotope": "33S", "quadrupole_coupling_size_MHz": 7.11, "highest_NQR_line_MHz": 3.88}, "S2": {"Vzz_1e21_V_per_m2": 1.56, "asymmetry": 0.17, "Vzz_axis": "towards a neighbouring Ag", "isotope": "33S", "quadrupole_coupling_size_MHz": 2.61, "highest_NQR_line_MHz": 1.31}}}, "structure": {"cell": {"a": 7.06, "b": 3.761, "c": 12.424}, "sites": [["Ag", "4c", 0.0919, 0.25, 0.0738], ["Y", "4c", 0.3748, 0.25, 0.8487], ["S", "4c", 0.1898, 0.25, 0.5075], ["S", "4c", 0.3934, 0.25, 0.2584]], "relaxed_in": "r²SCAN", "starting_structure": "a calculated one from the Alexandria database"}, "ground_state": {"method": "r²SCAN", "program": "dft", "energy_above_hull_meV_per_atom": 44, "magnetic_order": "none"}, "notes_on_the_results": {"notes": ["By Löwdin's projections, S1's p orbital along the axis of Vzz holds 1.59 electrons, and the two across it 1.63 each on average; S2's p orbital along the axis of Vzz holds 1.64 electrons, and the two across it 1.62 each on average. These counts move charge from anions to cations, so they compare only between sites with like neighbours, and to about 0.03 electron. In our tests an imbalance of under 0.2 electron followed the gradient poorly.", "Where the asymmetry is near 1, Vzz's sign and axis say little.", "The remaining notes are on the crystal's structure and ground state.", "The crystal lies 44 meV per atom above another structure of this formula, one built by analogy with a form of YCuS₂, in space group Pnma too but with its atoms arranged differently."]}, "run_times": {"this_property": ["r²SCAN single point with electric field gradients (16 atoms, 112 k-points): 25 s on 4 vCPUs (Intel Xeon).", "r²SCAN single point (16 atoms, 112 k-points): 18 s on 4 vCPUs (AMD EPYC).", "Together these used 2.9 vCPU-minutes."]}}